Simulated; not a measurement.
{"formula": "NbMnCo4", "space_group": "F-43m", "property": "magnetic ground state among collinear orders", "method": {"name": "r²SCAN", "program": "dft", "known_error": "On metals of V to Ni other than oxides and halides in our tests, it told rightly whether a magnet has a net moment or is an antiferromagnet in 82 of 96, made strong magnets' net moments 14% too large on average, and gave moments to 13 of 22 that have no magnetic order. Its competing phases and elements may have used one too. Put on one zero, their energies agreed within 0.13 meV per atom in nine of ten, but about one magnetic run in fifty ended in another state."}, "notes": ["The moments are spins alone, and a site's is that within a sphere whose radius is about 0.4 of its atom's shortest bond.", "Moments that are too large can reverse the polarisation's sign, as they do in iron.", "r²SCAN puts the magnetic metals Cr, Fe and Co too low in energy beside many of their compounds, so one that has been made can seem unstable, most of all where that element is among its competing phases.", "In our tests r²SCAN made most magnetic metals' net moments too large, a few by over half. A weak moment can be several times too large, and even a large one may not be real."], "caution": "Some of these results are doubtful; see the notes after them.", "values": {"magnetic_order": "ferrimagnetic", "kind_of_order_is_decided_in_this_method": true, "net_moment_μB_per_formula_unit": 9.29, "magnetisation_T": 1.46, "site_moments_μB": {"Nb": -0.55, "Mn": 3.64, "Co": 1.73}, "spin_polarisation_at_fermi_level_percent": -34, "list_of_orders": [{"order": "parallel spins on Mn and Co with Nb opposed", "energy_meV_per_magnetic_atom": 0}, {"order": "spins opposed in none of the Co–Co pairs at 2.35 Å, half at 2.37 Å and 1/4 of the Co–Mn pairs at 2.77 Å", "energy_meV_per_magnetic_atom": 97}, {"order": "spins opposed in 2/3 of the Co–Co pairs at 2.35 Å, none at 2.37 Å and 1/3 of the Co–Mn pairs at 2.77 Å", "energy_meV_per_magnetic_atom": 144}]}, "structure": {"cell": {"a": 6.674}, "sites": [["Nb", "4a", 0, 0, 0], ["Mn", "4c", 0.25, 0.25, 0.25], ["Co", "16e", 0.6244, 0.6244, 0.6244]], "relaxed_in": "r²SCAN", "starting_structure": "a calculated one from the Open Quantum Materials Database"}, "ground_state": {"method": "r²SCAN", "program": "dft", "energy_above_hull_meV_per_atom": 21}, "notes_on_the_results": {"notes": ["By their coarse meshes of k-points, the list's energies can be several meV off.", "The polarisation is averaged over about 0.1 eV, and is negative since it favours the minority spin.", "This is the lowest state found from 11 collinear starts. The list's distances and energies, per Mn or Co atom, are from rougher runs with fewer k-points, on the structure relaxed from parallel spins. With the two compared states relaxed and with the full k-points, the best other state whose large spins aren't parallel lies 76 meV per Mn or Co atom higher. The list leaves out further states, from +155 up."]}}